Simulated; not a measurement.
{"formula": "Cs5Ti2S6", "space_group": "C2/c", "property": "Bader charges", "method": {"name": "r²SCAN+rVV10, with Bader's analysis of the density", "program": "our DFT code", "known_error": "In our tests on over 100 crystals, our DFT code's and VASP's mean charges of an element differed by 0.01 e in the median, and by about 0.3 e at most, in perchlorates, where our DFT code's match a calculation with all the electrons."}, "notes": ["A Bader charge is not an oxidation state: in a salt it's usually smaller, and in an alloy it also counts how the atoms share the space.", "Our own script averages the atoms' charges, and gives any maximum of the density on a bond between two like atoms of a non-metal or metalloid to those atoms.", "The remaining notes are on the crystal's structure and ground state.", "Without a U, the gap in r²SCAN+rVV10 of a compound with moments on an open d shell can be several times too narrow.", "r²SCAN+rVV10 can choose the wrong magnetic order, or give one to a crystal that really has none."], "caution": "The crystal's structure or ground state is in some doubt; see the notes after the results.", "structure": {"cell": {"a": 13.263, "b": 8.241, "c": 18.147, "beta": 101.92}, "sites": [["Cs", "4e", 0, 0.1008, 0.25], ["Cs", "8f", 0.0594, 0.2446, 0.9973], ["Cs", "8f", 0.1625, 0.4344, 0.7176], ["Ti", "8f", 0.2288, 0.647, 0.9295], ["S", "8f", 0.0705, 0.4321, 0.3712], ["S", "8f", 0.1499, 0.0598, 0.6326], ["S", "8f", 0.2321, 0.0684, 0.4435]], "relaxed_in": "r²SCAN+rVV10", "starting_structure": "a calculated one from the Alexandria database"}, "values": {"mean_charges_e": {"Cs": 0.81, "Ti": 1.71, "S": -1.24}, "mean_basin_volumes_Å3": {"Cs": 40.4, "Ti": 10.9, "S": 39.1}}, "ground_state": {"method": "r²SCAN+rVV10", "program": "our DFT code", "energy_above_hull_meV_per_atom": 3, "magnetic_order": "ferromagnetic", "kind_of_order_is_decided_in_this_method": false}, "notes_on_the_results": {"notes": ["The basins leave out 6% of the cell, where the density is under 0.001 electrons per bohr³.", "The remaining notes are on the crystal's structure and ground state.", "The magnetic order is undecided, since the lowest states are too close to rank with confidence."]}, "run_times": {"this_property": ["Our DFT code, r²SCAN+rVV10 single point with Bader charges (26 atoms, 42 k-points, spin-polarised): 2.1 min on 16 vCPUs (Intel Xeon)."]}}